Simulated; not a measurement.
{"formula": "MgAl2TiO6", "space_group": "R3", "property": "spontaneous polarisation and its reversal", "method": {"name": "r²SCAN, by the Berry phase along a path from a relaxed non-polar structure, at 0 K", "program": "The DFT code, with our own scripts for that structure, the path, the branch and the barrier", "known_error": "In our tests on 22 ferroelectric phases, the polarisation at 0 K was typically 28% from the one measured at finite temperature and usually too high, by half or more in all five with barriers under 5 meV per atom. At worst it was 6.6 times the measured one in SrBi₂Ta₂O₉ and 3.5 times in Sn₂P₂S₆, or 1.9 and 2.3 times other published values, which we took up only after seeing those misses. No measurement tests the barrier or the field."}, "notes": ["The polarisation by this route is the change from the reference, a non-polar structure halfway to the reversed crystal, on the one branch that the Berry phase follows over 6 points of a path from there to the crystal, which are interpolated and not relaxed. It is the charge that this route carries, and one that moves other atoms, or turns whole molecules, can give another size or the opposite sign.", "The reference was relaxed with its symmetry held, and is given with its own axes, origin and order of sites.", "The shifts of the crystal's sites run from the reference to the crystal, and are measured from the mean of the O atoms.", "The reference is the top of the path. Another route could be easier.", "The ideal field comes from the path's steepest slope of the energy against the polarisation, with the whole crystal turning over at once. Real crystals switch at far lower fields, by moving the walls between domains, if they don't break down first.", "Of three far references that were found, DFT was given only the two that a learned potential, PET-OMat, chose after relaxing each itself. No value here is the potential's.", "References were sought only in the crystal's primitive cell. An antipolar order that needs a larger cell wasn't tried, and could lie far lower, even below the crystal.", "The remaining notes are on the crystal's structure and ground state.", "In a wide-gap oxide of Ti, V, Nb, Ta, Mo or W, the gap in r²SCAN is typically 0 to 15% below the measured edge of absorption, by our tests."], "caution": "Some of these results are doubtful; see the notes after them.", "values": {"spontaneous_polarisation_μC_per_cm2": null, "switching_barrier_upper_bound_meV_per_atom": 148, "polar_well_depth_upper_bound_meV_per_atom": 66.5, "ideal_switching_field_upper_bound_MV_per_cm": 41.2, "polarisation_by_this_route_μC_per_cm2": 99.6, "its_components_along_the_axes_μC_per_cm2": {"c": 99.6}, "quanta_between_branches_μC_per_cm2": {"c": 229}, "shifts_along_the_polarisation_Å": {"Mg": 0.71, "Al1": 0.15, "Al2": 0.23, "Ti": 0.76, "O1": 0.02, "O2": -0.02}, "reference_band_gap_eV": 2.79, "reference_energy_above_the_crystal_meV_per_atom": 148, "reference_structure": {"space_group": "R32", "cell": {"a": 5.017, "c": 12.599}, "sites": [["Mg", "3a", 0, 0, 0], ["Al", "6c", 0, 0, 0.2552], ["Ti", "3b", 0, 0, 0.5], ["O", "9d", 0.613, 0, 0], ["O", "9e", 0.3685, 0, 0.5]]}}, "structure": {"cell": {"a": 4.918, "c": 13.263}, "sites": [["Mg", "3a", 0, 0, 0], ["Al", "3a", 0, 0, 0.2132], ["Al", "3a", 0, 0, 0.7088], ["Ti", "3a", 0, 0, 0.5036], ["O", "9b", 0.03, 0.3474, 0.7814], ["O", "9b", 0.0552, 0.7004, 0.2782]], "relaxed_in": "r²SCAN", "starting_structure": "a calculated one from the Alexandria database"}, "ground_state": {"method": "r²SCAN", "program": "dft", "energy_above_hull_meV_per_atom": 46, "magnetic_order": "none"}, "notes_on_the_results": {"notes": ["The polarisation is given as this route's and not as the crystal's, since another route gives a different one, and might be the easier if the paths were relaxed.", "The path has a gap at every point that was calculated.", "Another reference, in space group R-3, lies 66.5 meV per atom above the crystal, so the polar well is at most that deep. Its unrelaxed path's barrier is 223 meV per atom. By that route the polarisation would be 130 μC/cm² along −c, since other atoms end in other places, and so more or less charge is carried across the crystal.", "The search went on to far references, which take a large shear, or a shift of over 1.2 Å for some atom or 0.56 Å as a root mean square. Their paths' values are printed only for comparison, since a real crystal may well not switch by so long a route.", "A far one, in space group C2/m, lies 485 meV per atom above the crystal. Its unrelaxed path's barrier is 611 meV per atom, and it carries 15.1 μC/cm².", "A far one, in space group Fm-3m, lies 741 meV per atom above the crystal. It gives no polarisation, since it has no gap, or one under 0.15 eV, in r²SCAN (whose gaps are usually too narrow)."]}, "run_times": {"this_property": ["r²SCAN relaxation, 3 runs (10 atoms, 100 k-points): from 9 s (6 steps) to 11 s (9 steps) on 4 vCPUs (AMD EPYC), summing to 30 s.", "r²SCAN relaxation, 4 runs (10 atoms): from 6 s (1,024 k-points, 2 steps) to 11 s (5×5×5 k-mesh, 12 steps) on 16 vCPUs (AMD EPYC), summing to 33 s.", "r²SCAN single point, 3 runs (10 atoms): from 8 s (432 k-points) to 14 s (384 k-points) on 4 vCPUs (AMD EPYC), summing to 31 s.", "r²SCAN single point with band energies, 8 runs (10 atoms): from 6 s (100 k-points, bands at 3 k-points) to 15 s (105 k-points, bands at 194 k-points) on 4 vCPUs (AMD EPYC), summing to 75 s.", "r²SCAN single point with band energies (10 atoms, 8×8×8 k-mesh, bands at 256 k-points): 5 s on 16 vCPUs (AMD EPYC).", "r²SCAN single point with Berry-phase polarisation, 15 runs (10 atoms): from 5 s (5×5×5 k-mesh) to 25 s (7×7×7 k-mesh) on 4 vCPUs (AMD EPYC), summing to 2.2 min.", "r²SCAN single point with Berry-phase polarisation, 7 runs (10 atoms, 7×7×7 k-mesh): 8 to 12 s each on 16 vCPUs (AMD EPYC), summing to 69 s.", "The learned potential PET-OMat, screening of polarisation-switching paths (10 atoms, 3 paths): 18 s on 4 vCPUs (AMD EPYC).", "Together these used 48 vCPU-minutes."]}}